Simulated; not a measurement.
{"formula": "Y4SiSe3", "space_group": "Pm-3m", "property": "electric field gradients and quadrupole couplings", "method": {"name": "r²SCAN", "program": "dft", "known_error": "In our tests on 74 crystals, 83 quadrupole couplings of various elements lay typically 10% from the measured ones, and within 25% four times in five, though small ones can be far off."}, "notes": ["The gradients are for atoms at rest. Vzz is the tensor's principal value of largest size. A site's number counts its element's sites in the structure's order."], "caution": "Some of these results are doubtful; see the notes after them.", "structure": {"cell": {"a": 5.786}, "sites": [["Y", "1a", 0, 0, 0], ["Y", "3c", 0, 0.5, 0.5], ["Si", "1b", 0.5, 0.5, 0.5], ["Se", "3d", 0.5, 0, 0]], "relaxed_in": "r²SCAN", "starting_structure": "a calculated one from the Alexandria database"}, "values": {"sites": {"Y1": {"Vzz_1e21_V_per_m2": 0.0}, "Y2": {"Vzz_1e21_V_per_m2": -8.13, "asymmetry": 0.0}, "Si": {"Vzz_1e21_V_per_m2": 0.0}, "Se": {"Vzz_1e21_V_per_m2": 2.87, "asymmetry": 0.0, "Vzz_axis": "along ⟨100⟩ (towards a neighbouring Y)"}}}, "ground_state": {"method": "r²SCAN", "program": "dft", "energy_above_hull_meV_per_atom": 19, "magnetic_order": "none"}, "notes_on_the_results": {"notes": ["Among the atoms of Se, Vzz lies along 3 different directions.", "By Löwdin's projections, Se's p orbital along the axis of Vzz holds 1.56 electrons, and the two across it 1.57 each on average. These counts move charge from anions to cations, so they compare only between sites with like neighbours, and to about 0.03 electron. In our tests an imbalance of under 0.2 electron followed the gradient poorly.", "At Y2, a coarser mesh of k-points may change the gradient by up to a quarter, or by 0.04 × 10²¹ V/m² where it is small.", "The remaining notes are on the crystal's structure and ground state.", "The crystal lies 19 meV per atom above another structure of this formula, one built by analogy with a form of Y₄SiS₃, in space group I4/mmm."]}, "run_times": {"this_property": ["r²SCAN single point with electric field gradients, 2 runs (8 atoms): 20 s (11×11×11 k-mesh) and 24 s (2,048 k-points) on 4 vCPUs (Intel Xeon).", "r²SCAN single point (8 atoms, 500 k-points): 17 s on 4 vCPUs (Intel Xeon).", "Together these used 4.1 vCPU-minutes."]}}